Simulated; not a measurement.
{"property": "XPS core-level shifts at a defect", "host": "silicon", "formula": "Si", "space_group": "Fd-3m", "defect": "Te on a site of Si next to an interstitial O", "symbol": "Te_Si–O_i(0)", "charge": 0, "series": ["Core-level shifts of Te in silicon", "Core-level shifts of O in silicon"], "method": "Every value is calculated by DFT, and not measured, in the plane-wave PAW program VASP 6.6.1. The cell has 216 sites, on a lattice from r²SCAN in our DFT code, with one mean-value k-point, a cutoff of 410 eV and the PAW files O, Si_GW and Te_GW. The start is the lowest state of this charge in an earlier search of many sites, shapes and spins, in r²SCAN and HSE06. Its relaxation is in the meta-GGA r²SCAN, as a closed shell. That state's bonds, charges and core levels are used to choose at most three atoms, within 5.5 Å of the defect. On that structure, r²SCAN, the screened hybrid HSE06 and the GGA PBEsol give each one's binding energy as the difference of two total energies (ΔSCF), without and with a whole core hole. Its electron leaves the cell, the valence electrons relax, and the atoms and the other core electrons are held. The hole has no spin, and there is no spin–orbit coupling. Such an energy holds a constant of the PAW file, so only its shift is given, from a reference in the same supercell. Our own code aligns each cell with the perfect one by its far atoms' core levels, and takes out the potential of a charged defect's images, as Kumagai and Oba's point charges (Phys. Rev. B 89, 195205) in the crystal's calculated static permittivity. The warm-ups start from neutral atoms' density, which in a charged cell draws a harmless warning from VASP's mixer (BRMIX).", "definitions": "A positive shift is to a higher binding energy. It's that between two peaks of one sample, with one Fermi level, in the limit of few defects. A defect that moves the Fermi level also moves all the peaks together, which isn't counted. A charged defect's own potential is counted, with no screening by free carriers or by a nearby defect of the other sign. The initial-state part is from the Kohn–Sham core level in the ground state, and the screening part is the rest, which is negative where the electrons screen the hole better than at the reference. The final state is the one that an SCF with a closed shell reached, and there are no satellites, widths or intensities. Few atoms lie beside a dilute defect, so a shift doesn't show that its peak could be seen. A small v is a vacancy.", "lab_check": "This method missed its lab check, whose mark was a mean miss of 25%. On 36 shifts of a host's atom with one or two known bonds changed, r²SCAN's mean miss was 0.63 eV, or 56% of the measured shifts' mean size (59% in HSE06 and 52% in PBEsol). Of the 34 that were measured at 0.3 eV or more, it gave 33 the right sign and 1 almost no shift, but it gave the smaller shift of Si–H in silicon the wrong sign. All are lines of O, C, Si, Ge or As, so no metal's line was checked, and none was measured at a lone defect in a bulk crystal. They are of the same bond at a surface, at an interface or in a film, where its strain, screening and charge differ. Our shift was too large in 13 of the 14 where our defect was charged (mostly O–H), and too small in 15 of the 22 where it was neutral. On 6 shifts between two forms of a guest, mostly in heavily doped or implanted samples, r²SCAN's mean miss was 2.55 eV (89%), with every sign right. Most of that miss is from two shifts in SiO₂ between forms of opposite charge, which it made about 2.5 times too large.", "known_error": "In our tests in r²SCAN, a cell about twice as large moved 35 shifts at 16 charged defects by a mean 0.02 eV (1.5% of their mean size) and at most 0.08, and 12 shifts at 6 neutral ones by a mean 0.04 eV (6%) and at most 0.15, at a deep defect in silicon. A cutoff of 600 eV with harder PAW files for the light elements moved 20 shifts by a mean 0.01 eV (0.7%). Like atoms' core levels in the perfect cells differ by up to 0.04 eV, and mostly by under 0.01, so a shift of under 0.1 eV means little. Searching 61 defects again, with three times the random moves, found a lower state at 7 of their 183 stable charges (4%).", "notes": ["With one k-point, atoms that should be alike beside a deep defect in silicon can differ in their places and shifts, and the most shifted of them is the one given. ", "In our tests on a few gas molecules, the frozen core of this PAW file for Si made Si 2p shifts about 10% larger than all-electron ΔSCF's in PySCF with bonds to F or Cl, and about 20% with bonds to O."], "lines": [{"line": "Te 3d", "atom": "Te1", "which": "the defect's own Te", "neighbours_in_r²SCAN": "4 Si at 2.60 to 2.69 Å and 1 O at 3.05 Å", "against": "the line of Te_Si(+2) in the same crystal", "note": "With the hole the far atoms feel only part of the charge that they do of a hole in the perfect crystal (67% in r²SCAN, 74% in HSE06 and 66% in PBEsol). So some charge may have fallen towards that hole, or another final state may lie close by, and this shift is less sure.", "shift_eV": {"r²SCAN": -1.35, "HSE06": -1.39, "PBEsol": -1.19}, "agreement_between_methods": "The three methods agree on the sign. They span 0.20 eV, or 15% of their mean size.", "parts_in_r²SCAN_eV": {"initial_state": -1.21, "screening": -0.14}, "alignment_and_images_included_in_r²SCAN_eV": -0.38, "reference_sites_in_r²SCAN": [{"neighbours": "4 Si at 2.62 Å"}]}, {"line": "O 1s", "atom": "O2", "which": "the defect's own O", "neighbours_in_r²SCAN": "2 Si at 1.60 to 1.63 Å", "against": "the line of O_i(0) in the same crystal", "note": "With the hole the lowest empty level lies only 0.19 eV in r²SCAN and 0.18 eV in PBEsol above the highest filled one, at this k-point. So some charge may have fallen towards that hole, or another final state may lie close by, and this shift is less sure.", "shift_eV": {"r²SCAN": 0.4, "HSE06": 0.42, "PBEsol": 0.37}, "agreement_between_methods": "The three methods agree on the sign. They span 0.05 eV, or 13% of their mean size.", "parts_in_r²SCAN_eV": {"initial_state": 0.43, "screening": -0.03}, "alignment_and_images_included_in_r²SCAN_eV": 0.07, "reference_sites_in_r²SCAN": [{"neighbours": "2 Si at 1.61 Å"}]}, {"line": "Si 2p", "atom": "Si3", "which": "the Si whose bonds the defect changes most, or one of several such, which is on or near a site of its own, 1.6 Å from the nearest part of the defect", "neighbours_in_r²SCAN": "1 O at 1.60 Å, 2 Si at 2.32 Å and 1 Te at 2.60 Å", "against": "the line of Si in the perfect crystal", "no_value": {"r²SCAN": "With the core hole, a level was partly filled."}}], "structure_in_r²SCAN": {"shape": "One Te lies 0.32 Å from a 4-fold site of Si, with 4 Si at 2.60 to 2.69 Å and 1 O at 3.05 Å. One O lies between the sites, with 2 Si at 1.60 to 1.63 Å. Those two atoms are 3.05 Å apart. Of the host's other atoms, these have drawn apart: Si–Si from 2.36 to 3.17 Å.", "largest_force_eV_per_Å": 0.03, "triplet_above_the_closed_shell_at_this_structure_and_k_point_eV": 0.2, "nearest_and_most_shifted_atoms": {"columns": "atom, x, y and z (Å from the defect's middle), and initial-state shift (eV; O 1s, Si 2p and Te 3d) from its own site in the perfect crystal, or for one of the defect's own atoms from its reference", "rows": ["Te1 -1.065 -0.241 1.067 -1.21", "O2 1.065 0.241 -1.067 +0.43", "Si3 0.327 1.459 -0.329 +1.11", "Si4 2.097 -0.490 -2.098 +0.45", "Si5 -2.483 1.442 2.480 +0.36", "Si6 -2.360 -1.736 -0.750 +0.44", "Si7 0.751 -1.739 2.361 +0.44", "Si8 0.565 -1.686 -3.376 -0.11", "Si9 3.375 -1.686 -0.566 -0.11", "Si10 1.872 2.604 0.966 +0.09", "Si11 -0.968 2.605 -1.874 +0.09", "Si12 3.298 1.115 -3.299 -0.07", "Si13 -3.643 -0.208 3.641 +0.07", "Si14 -0.834 -2.964 3.585 +0.13", "Si15 -3.585 -2.963 0.833 +0.13", "Si16 -0.795 -2.977 -1.944 +0.14", "Si17 3.243 1.133 2.197 +0.18", "Si18 -2.198 1.133 -3.244 +0.18", "Si19 3.225 3.861 -0.518 +0.17"]}, "references": {"O_i(0)": "One O lies between the sites, with 2 Si at 1.61 Å. Of the host's other atoms, these have drawn apart: Si–Si from 2.36 to 3.21 Å.", "Te_Si(+2)": "One Te lies on a 4-fold site of Si, with 4 Si at 2.62 Å."}, "primitive_cell_Å": ["0.0000 2.7221 -2.7221", "-2.7221 -2.7221 0.0000", "0.0000 2.7221 2.7221"], "supercell_matrix": [[-3, -6, -3], [-3, 0, 3], [-3, 0, -3]], "nearest_image_Å": 16.3}, "run_times": ["r²SCAN relaxation in VASP, with core levels and a triplet's single point, 2 runs (216 to 217 atoms): 1,312 to 1,315 s each on 16 vCPUs (AMD EPYC).", "r²SCAN relaxation of the perfect cell in VASP, with core levels and Bader charges (216 atoms): 645 s on 16 vCPUs (AMD EPYC).", "r²SCAN relaxation in VASP, with core levels, a triplet's single point and Bader charges (217 atoms): 2,161 s on 16 vCPUs (AMD EPYC).", "r²SCAN single point in VASP, and its Bader charges in critic2 (216 atoms): 600 s on 16 vCPUs (AMD EPYC).", "r²SCAN single points without a core hole and with each, in VASP, from a semilocal warm-up, 4 runs (216 to 217 atoms): 750 to 2,691 s each on 16 vCPUs (AMD EPYC).", "HSE06 single point without a core hole, in VASP, from a semilocal warm-up, 4 runs (216 to 217 atoms): 1,399 to 1,936 s each on 16 vCPUs (AMD EPYC).", "HSE06 single point with a core hole, in VASP, from a semilocal warm-up, 5 runs (216 to 217 atoms): 1,308 to 2,774 s each on 16 vCPUs (AMD EPYC).", "PBEsol single points without a core hole and with each, in VASP, from a semilocal warm-up, 4 runs (216 to 217 atoms): 412 to 1,200 s each on 16 vCPUs (AMD EPYC, Intel Xeon).", "PBEsol single point without a core hole, in VASP, from a semilocal warm-up (216 atoms): 205 s on 16 vCPUs (AMD EPYC)."]}